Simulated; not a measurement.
{"formula": "CaAg3O4", "space_group": "Pm-3n", "property": "relaxed structure and formation energy", "method": {"name": "r²SCAN", "program": "dft", "known_error": "On oxides and halides in our tests, it missed measured formation enthalpies by 0.07 eV per atom and volumes by 1% on average. Its competing phases and elements may have used any of our builds. Put on one zero, their energies agreed within 0.13 meV per atom in nine of ten, but about one magnetic run in fifty ended in another state."}, "notes": ["A learned potential took the relaxation's first steps, and DFT finished it. No distortion of lower symmetry was looked for, except any that an order of spins or orbitals brings, so the crystal may be unstable against one.", "The hull is built from a list of measured and predicted phases of these elements, in the same method. Most of those were relaxed by a learned potential and then loosely by DFT, which in a few left the potential's cell as it was.", "In our tests the cohesive energies of 22 transition metals missed by 0.4 eV per atom on average, and a compound carries its elements' errors in proportion.", "The states at the Fermi level are averaged over about 0.1 eV.", "The formation energy is relative to fcc Ag, fcc Ca and O₂ molecules.", "Our list of phases has no other structure of this formula, so none was compared."], "caution": "Some of these results are doubtful; see the notes after them.", "values": {"formation_energy_eV_per_atom": -0.966, "energy_above_hull_meV_per_atom": 12, "cohesive_energy_eV_per_atom": 3.72, "band_gap_eV": 0.0, "states_at_fermi_level_per_eV_per_atom": 0.35, "unenhanced_sommerfeld_coefficient_mJ_per_K2_per_mol_of_atoms": 0.82, "density_g_per_cm3": 6.64, "volume_Å3_per_atom": 13.37, "magnetic_order": "none", "dimensions_of_bonding": 3, "is_polar": false, "nearest_neighbours_Å": {"Ag–O": 2.11, "Ca–O": 2.59}, "neighbours": {"Ag": "4 O at 2.11 Å and 2 Ag at 2.99 Å [AgO₄ square]", "Ca": "8 O at 2.59 Å [CaO₈ cube]", "O": "3 Ag at 2.11 Å and 2 Ca at 2.59 Å"}, "shortest_distances_of_other_pairs_Å": {"Ag–Ca": 3.34}, "lowest_mixture_of_other_formulas": [{"formula": "CaAg2O4", "space_group": "I4_1/a", "share_of_atoms": 0.7, "formation_energy_eV_per_atom": -1.112, "structure_is_from": "the Materials Project"}, {"formula": "Ag3O", "space_group": "P-31m", "share_of_atoms": 0.2, "formation_energy_eV_per_atom": -0.128, "structure_is_from": "the Materials Project"}, {"formula": "CaAgO2", "space_group": "C2/m", "share_of_atoms": 0.1, "formation_energy_eV_per_atom": -1.736, "structure_is_by_analogy": true}], "energy_above_that_mixture_meV_per_atom": 12}, "structure": {"cell": {"a": 5.98}, "sites": [["Ag", "6c", 0.25, 0, 0.5], ["Ca", "2a", 0, 0, 0], ["O", "8e", 0.25, 0.25, 0.25]], "relaxed_in": "r²SCAN", "before_relaxation": {"source": "a calculated one, made by putting other elements into a structure from the Materials Project or the Crystallography Open Database and relaxing it with the learned potential PET-OMat", "space_group": "Pm-3n", "cell": {"a": 6.047}, "sites": [["Ag", "6c", 0.25, 0, 0.5], ["Ca", "2a", 0, 0, 0], ["O", "8e", 0.25, 0.25, 0.25]]}}, "notes_on_the_results": {"notes": ["Through its 4 O, Ag shares edges with 4 Ca, and corners with 8 Ag (Ag–O–Ag 120°). Through its 8 O, Ca shares edges with 12 Ag, and corners with 8 Ca.", "The relaxed crystal is itself among the listed phases, one from OQMD.", "No lower state came from starting with parallel or opposed spins.", "By the formula's charges, there are holes on its Ag or its anions, which r²SCAN may spread too far. So the real crystal may have moments or a gap, as most other salts with such holes do in our calculations."]}, "run_times": {"relaxation_and_ground_state": ["The learned potential PET-MAD, first guess at the structure, which DFT may not use (16 atoms): 18 s on 4 vCPUs (Intel Xeon).", "r²SCAN single point, 14 runs: from 6 s to 63 s (both of those: 16 atoms, 5×5×5 k-mesh, spin-polarised, light settings) on 4 vCPUs, summing to 5.2 min.", "r²SCAN single point, 3 runs (32 atoms, spin-polarised, light settings): from 14 s (54 k-points) to 16 s (4×4×4 k-mesh) on 16 vCPUs (AMD EPYC), summing to 45 s.", "r²SCAN relaxation (16 atoms, 256 k-points, 4 steps): 10 s on 4 vCPUs (Intel Xeon 6975P-C).", "r²SCAN single point (16 atoms, 5×5×5 k-mesh, spin-polarised, light settings): 55 s on 4 vCPUs (Intel Xeon Platinum 8175M).", "r²SCAN single point with band energies, 2 runs (16 atoms, 256 k-points, bands at 72 k-points): 10 s each on 16 vCPUs (AMD EPYC).", "Together these used 44 vCPU-minutes."]}}